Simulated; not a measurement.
{"formula": "Zr2Ni2AlBi", "space_group": "I-42d", "property": "Seebeck coefficient against doping and temperature", "of": {"carriers": "electrons"}, "method": {"name": "Boltzmann equation at a constant relaxation time, on HSE06's bands with spin–orbit coupling, as our own script fitted them to its levels and r²SCAN's", "program": "The DFT code and BoltzTraP2 26.3.1", "known_error": "In our tests on 16 doped crystals with gaps under 1 eV in r²SCAN, it missed 66 measured coefficients by 20 μV/K in the median, and nine in ten by under 70."}, "notes": ["BoltzTraP2 interpolated the bands from 161 k-points that symmetry leaves distinct, and misses further points near the edges by about 3 meV.", "In an intermetallic compound of a transition metal, HSE06 can make the gap far too wide.", "Each mass is that of one parabolic band with as many electrons and the same conductivity or Seebeck coefficient. Those are of the electrons alone, and count the undoped crystal's own among them.", "The values without an axis are for grains of all orientations side by side.", "While one sign of carrier conducts, the coefficient depends on how the relaxation time changes with energy, and not on its length. The second set of values has scattering in proportion to the density of states, which in doped crystals missed measurements by more, nearly always falling short, and sometimes had the wrong sign.", "The highest power factor is sought among the dopings of 10¹⁷ to 10²¹ per cm³ that give the coefficient the carriers' own sign, and leave the Fermi level within 0.5 eV of the gap.", "Doping only moves the Fermi level in the static crystal's bands, which is crude at 10²¹ per cm³. Phonon drag and polarons are left out, and whether the crystal can be so doped or so heated isn't calculated.", "The remaining notes are on the crystal's structure and ground state.", "In an intermetallic compound, boride, carbide or silicide of a transition metal, the gap in r²SCAN can be too wide as well as too narrow."], "values": {"net_doping_per_cm3": [1e+18, 1e+19, 1e+20, 1e+21], "seebeck_coefficient_microvolt_per_K": {"300 K": [-483, -294, -146, -37], "600 K": [-571, -411, -226, -77], "900 K": [-304, -396, -276, -112]}, "seebeck_coefficient_with_scattering_by_density_of_states_microvolt_per_K": {"300 K": [-380, -189, -68, -19], "600 K": [-497, -311, -145, -43], "900 K": [-399, -360, -202, -67]}, "seebeck_coefficient_by_axis_microvolt_per_K": {"a": {"300 K": [-469, -280, -136, -40], "600 K": [-561, -402, -220, -79], "900 K": [-290, -390, -275, -114]}, "c": {"300 K": [-552, -360, -176, -31], "600 K": [-600, -437, -240, -71], "900 K": [-344, -415, -281, -107]}}, "conductivity_over_relaxation_time_1e18_per_ohm_m_s": {"300 K": [0.056, 0.56, 5.3, 43], "600 K": [0.056, 0.51, 5.0, 42], "900 K": [0.34, 0.61, 4.7, 40]}, "conductivity_over_relaxation_time_by_axis_1e18_per_ohm_m_s": {"a": {"300 K": [0.07, 0.69, 6.0, 46], "600 K": [0.063, 0.58, 5.4, 45], "900 K": [0.38, 0.67, 5.1, 44]}, "c": {"300 K": [0.028, 0.3, 4.0, 36], "600 K": [0.042, 0.39, 4.1, 35], "900 K": [0.27, 0.49, 3.9, 34]}}, "undoped_seebeck_coefficient_microvolt_per_K": {"600 K": -350, "900 K": -278}, "undoped_seebeck_coefficient_with_scattering_by_density_of_states_microvolt_per_K": {"600 K": -567, "900 K": -401}, "undoped_seebeck_coefficient_by_axis_microvolt_per_K": {"a": {"600 K": -337, "900 K": -262}, "c": {"600 K": -390, "900 K": -322}}, "undoped_conductivity_over_relaxation_time_1e18_per_ohm_m_s": {"600 K": 0.019, "900 K": 0.32}, "undoped_conductivity_over_relaxation_time_by_axis_1e18_per_ohm_m_s": {"a": {"600 K": 0.021, "900 K": 0.36}, "c": {"600 K": 0.014, "900 K": 0.25}}, "undoped_carriers_of_each_sign_per_cm3": {"600 K": 2.8e+17, "900 K": 5.4e+18}, "fermi_level_above_the_conduction_band_bottom_eV": {"300 K": [-0.07, -0.01, 0.08, 0.28], "600 K": [-0.21, -0.09, 0.04, 0.27], "900 K": [-0.25, -0.19, -0.02, 0.25]}, "conductivity_mass_in_electron_masses": {"300 K": [0.51, 0.51, 0.53, 0.66], "600 K": [0.55, 0.55, 0.56, 0.68], "900 K": [0.6, 0.6, 0.61, 0.7]}, "seebeck_mass_in_electron_masses": {"300 K": [0.92, 0.97, 1.3, 1.3], "600 K": [1.2, 1.2, 1.3, 1.3], "900 K": [1.3, 1.3, 1.3, 1.4]}, "highest_power_factor_over_relaxation_time_1e10_W_per_m_K2_s": {"300 K": 12, "600 K": 31, "900 K": 52}, "doping_at_that_power_factor_per_cm3": {"300 K": 2e+20, "600 K": 3e+20, "900 K": 6e+20}, "seebeck_coefficient_at_that_power_factor_microvolt_per_K": {"300 K": -116, "600 K": -145, "900 K": -145}, "gap_of_these_bands_eV": 0.68}, "structure": {"cell": {"a": 6.09, "c": 12.172}, "sites": [["Zr", "8c", 0, 0, 0.2425], ["Ni", "8d", 0.2361, 0.25, 0.125], ["Al", "4a", 0, 0, 0], ["Bi", "4b", 0, 0, 0.5]], "relaxed_in": "r²SCAN", "starting_structure": "a calculated one from the Open Quantum Materials Database"}, "ground_state": {"method": "r²SCAN", "program": "dft", "energy_above_hull_meV_per_atom": 0, "magnetic_order": "none"}, "notes_on_the_results": {"notes": ["The bands are r²SCAN's, corrected by a fit to HSE06's own levels at 35 k-points. Near the edges the fit misses a point that is left out of it by about 7 meV, on average.", "The bands have a gap of 0.68 eV, against a gap of 0.68 eV in r²SCAN with spin–orbit coupling. HSE06 was made self-consistent on a thin k-mesh, which can widen a narrow gap by about 0.05 eV.", "Within 0.3 eV of their bottom, the conduction bands have minima at Γ (one valley) and at the zone-boundary point k = (0, 0, 1) (one valley, shared by 2 bands, 0.06 eV higher). Here k is in the reciprocal axes of the conventional cell. Valleys with a barrier of under 15 meV between them count as one.", "The undoped crystal's own electrons and holes change the coefficient by 10 μV/K or more up to 10¹⁸ per cm³ at 600 K and up to 10¹⁹ at 900 K, and the second set's often at heavier doping and lower temperature too. Those values hang on the gap, and on giving electrons and holes the same relaxation time.", "The undoped values hang on the gap, and the coefficient above all on the assumption that electrons and holes have the same relaxation time. At 300 K the gap is too wide for the sums to give them."]}, "run_times": {"this_property": ["r²SCAN+SOC single point with band energies, 6 runs (12 atoms, 75 k-points): from 12 s (bands at 16 k-points) to 84 s (bands at 58 k-points) on 16 vCPUs, summing to 3.5 min.", "Gaussian-process model of a hybrid's correction to the bands, 3 runs: 1 to 2 s each on 4 vCPUs (AMD EPYC), summing to 5 s.", "HSE06+SOC single point with band energies, 2 runs (12 atoms, 16 k-points, light settings): 2.6 min (bands at 12 k-points) and 2.9 min (bands at 18 k-points) on 16 vCPUs (AMD EPYC).", "BoltzTraP2, band interpolation and Boltzmann transport (12 atoms, 24 bands, 161 irreducible k-points): 7 s on 4 vCPUs (AMD EPYC).", "BoltzTraP2, band interpolation and search for valleys (12 atoms, 24 bands, 161 irreducible k-points): 4 s on 4 vCPUs (AMD EPYC).", "Together these used 2.4 vCPU-hours."]}}